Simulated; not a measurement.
{"formula": "Sr2Ag4InAl3", "space_group": "P-4m2", "property": "electric field gradients and quadrupole couplings", "method": {"name": "r²SCAN", "program": "dft", "known_error": "In our tests on 74 crystals, 83 quadrupole couplings of various elements lay typically 10% from the measured ones, and within 25% four times in five, though small ones can be far off."}, "notes": ["Spin–orbit coupling is left out, which can move the gradients at and beside In. In our tests it moved some heavy elements' by next to nothing, and Bi's in Bi₂Se₃ by over half."], "caution": "Some of these results are doubtful; see the notes after them.", "values": {"sites": null}, "structure": {"cell": {"a": 4.541, "c": 11.062}, "sites": [["Sr", "2g", 0, 0.5, 0.2451], ["Ag", "1a", 0, 0, 0], ["Ag", "1b", 0.5, 0.5, 0], ["Ag", "2g", 0, 0.5, 0.6454], ["In", "1c", 0.5, 0.5, 0.5], ["Al", "1d", 0, 0, 0.5], ["Al", "2g", 0, 0.5, 0.8821]], "relaxed_in": "r²SCAN", "starting_structure": "a calculated one from the Alexandria database"}, "ground_state": {"method": "r²SCAN", "program": "dft", "energy_above_hull_meV_per_atom": 72, "magnetic_order": "none"}, "notes_on_the_results": {"notes": ["The gradients are for atoms at rest. Vzz is the tensor's principal value of largest size, in 10²¹ V/m², and η its asymmetry. C_Q is the size of eQVzz/h, for ²⁷Al, which has spin 5/2 and Q = +146.6 mb (Stone, IAEA, INDC(NDS)-0833, 2021). A site's number counts its element's sites in the structure's order. None is given as a value, since a gradient at Al didn't settle.", "At Al1, Vzz = −1.30 along c and η = 0, so ²⁷Al has C_Q = 4.61 MHz and its highest NQR line at 1.38 MHz.", "The gradient at Al2 didn't settle, since its Vzz of about −0.11 changes by 0.04 on a coarser mesh of k-points.", "By Löwdin's projections, Al1's p orbital along the axis of Vzz holds 0.88 electrons, and the two across it 0.71 each on average. These counts move charge from anions to cations, so they compare only between sites with like neighbours, and to about 0.03 electron. In our tests an imbalance of under 0.2 electron followed the gradient poorly.", "Vzz at other sites: Sr +1.54, Ag1 +3.40, Ag2 +3.30, Ag3 −1.42, In −5.78.", "At another element's site that isn't called unsure, a coarser mesh of k-points may change the gradient by up to a quarter, or by 0.04 × 10²¹ V/m² where it is small."]}, "run_times": {"this_property": ["r²SCAN single point with electric field gradients (10 atoms, 1,690 k-points): 23 s on 16 vCPUs (AMD EPYC).", "r²SCAN single point with electric field gradients (10 atoms, 784 k-points): 37 s on 4 vCPUs (AMD EPYC).", "r²SCAN single point (10 atoms, 384 k-points): 44 s on 4 vCPUs (Intel Xeon).", "Together these used 12 vCPU-minutes."]}}